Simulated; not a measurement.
{"formula": "Ca2PdO3", "space_group": "Immm", "property": "band gap", "method": {"name": "HSE06, without phonons or spin–orbit coupling, but for the values that name the coupling", "program": "dft", "known_error": "We have no test on such crystals, and in our tests on nine compounds of Pd, Pt or Ir without moments, none an oxide, fluoride or chloride, HSE06 missed the measured gap by 0.3 eV on average, either way."}, "notes": ["Coordinates of k are in the reciprocal axes of the conventional cell."], "values": {"band_gap_eV": 2.0, "gap_type": "indirect", "valence_top_at": "zone-boundary point k = (0, 0.5, 0.5)", "conduction_bottom_at": "Γ", "least_direct_gap_eV": 2.36, "least_direct_gap_at": "zone-boundary point k = (0, 0, 1)", "band_gap_with_spin_orbit_eV": 2.0}, "structure": {"cell": {"a": 3.282, "b": 3.92, "c": 12.24}, "sites": [["Ca", "4i", 0, 0, 0.3507], ["Pd", "2a", 0, 0, 0], ["O", "2d", 0.5, 0, 0.5], ["O", "4i", 0, 0, 0.1656]], "relaxed_in": "r²SCAN", "starting_structure": "a calculated one from the Alexandria database"}, "ground_state": {"method": "r²SCAN", "program": "dft", "energy_above_hull_meV_per_atom": 59, "band_gap_eV": 0.5, "magnetic_order": "none"}, "notes_on_the_results": {"notes": ["Spin–orbit coupling doesn't change the gap in r²SCAN on this structure, and so is taken not to change HSE06's."]}, "run_times": {"this_property": ["HSE06 single point with band energies (6 atoms, 243 k-points, bands at 5 k-points): 21 s on 16 vCPUs (AMD EPYC).", "r²SCAN+SOC single point with band energies (6 atoms, 240 k-points, with a search for the band edges over many further k-points): 12 s on 16 vCPUs (AMD EPYC).", "Together these used 8.8 vCPU-minutes.", "Of these, the runs added for a study of the band edges with spin–orbit coupling (methods run: r²SCAN+SOC) used 3.2 vCPU-minutes.", "A calculation may also rest on runs that weren't added for it."]}}